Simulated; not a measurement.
{"subject": "Segregation of Mo to the coherent interface of Ir(111) with Ru(0001)", "series": ["Guests at the coherent interface of Ir(111) with Ru(0001), in which the guest changes", "Mo at the interfaces of Ir (fcc), in which the other material or the faces that meet changes"], "method": "Plane-wave PAW r²SCAN, at a cutoff of 570 eV, with no spin–orbit coupling, zero-point energy or entropy. The periodic cell has 120 sites and one guest for every 0.77 nm² of the interface, 9.4 Å from its images. Its size is fixed, and its second interface, whose atoms are held, is 13.3 Å away across the Ir. The learned potential PET-MAD proposed forms at the interface from 16 starts. r²SCAN relaxed 2 of those forms, mostly the likeliest to be lowest. The perfect crystal, in a cell of 108 sites, was searched likewise. The starts had the guest both on sites and in holes, and an atom that it replaces goes to the perfect crystal. A guest beside a vacancy wasn't tried, and a large one may lie lower there. Nor was it tried on the sites of the Ru or inside that, where it may lie lower. Relaxations ran to 0.015 eV/Å, looser than the program's default, on 6 k-points with a Gaussian smearing of 0.25 eV. Each energy is a single point on 36 k-points, at a smearing of 0.15 eV, with a search for lower electronic states, extrapolated to no smearing. In those the program solves a few k-points and interpolates to the rest, which isn't its default, and the search's trials take a coarser mesh. The other cells' meshes are about as dense. The other methods are such single points on r²SCAN's lowest structures, scaled to their own volume of Ir: PBEsol (360 eV, lengths × 0.9959) and RPBE (360 eV, lengths × 1.011). Neighbours are an element's atoms up to 1.25 times as far as its nearest. A segregation energy is a form's energy less that of the guest's lowest form in the perfect crystal, so a negative one means that the interface binds it. Whether the guest would dissolve or precipitate isn't tested.", "known_errors": "In our tests on 6 cases at interfaces, twice the area moved the lowest segregation energy by 0.04 eV on average (8% of the mean size, and at most 0.11 eV), and the change in the work of separation by 0.07 eV on average (8% of the mean size, and at most 0.18 eV). Harder searches on other potentials found a form over 0.05 eV lower, in the bulk or at the interface, in none of 20 random cases, and on the faces in 4 of 20. None of those tests had a compound wire or SiO2. ", "lab_check": "Too few measurements could be compared to pass or fail our segregation energies at interfaces. Against the only one, a loosely measured enthalpy at Al's interface with Al₂O₃, r²SCAN bound the guest too weakly, by 57% of the measured size.", "clean_interface": {"method": "r²SCAN", "surface_cells_of_wire_and_partner": [1, 1], "angle_between_their_shortest_lattice_vectors_deg": 0.0, "wire_strain_percent": 0, "partner_principal_strains_percent": [0.5, 0.5], "wire_thickness_A": 13.3, "partner_thickness_A": 8.5, "wire_atoms_in_a_full_layer": 12, "wire_atoms_added_at_the_interface": 0, "wires_outer_layers": [{"atoms": 12, "spacing_from_the_partners_first_layer_A": 2.17}], "pairs_across_the_interface": {"Ir-Ru": {"shortest_A": 2.68, "within_3.44_A": {"pairs_per_nm2": 46.9, "mean_A": 2.68}}}, "work_of_separation_J_m2": 5.48, "work_of_parting_one_layer_within_the_wire_J_m2": 4.76, "found_by": "learned potentials' searches over translations and the number of the wire's atoms, with the lowest forms relaxed in r²SCAN. The orientation and termination were chosen, and the interface was kept sharp."}, "in_the_perfect_crystal": [{"form": "in place of Ir", "r²SCAN": {"site_without_the_guest": {"neighbours": "12 Ir at a mean 2.72 Å", "Voronoi_volume_A3": 14.2}, "guest_to_neighbours_A": {"Ir": [2.7, 2.7, 2.7, 2.7, 2.7, 2.7, 2.7, 2.7, 2.7, 2.7, 2.7, 2.7]}, "guest_Voronoi_volume_A3": 14.0, "largest_move_of_the_host_A": 0.03, "guest_Bader_charge_e": 1.23}}], "at_the_interface": [{"form": "in place of Ir, 3.3 Å from the plane", "such_places_per_nm2": 15.62, "r²SCAN": {"site_without_the_guest": {"neighbours": "12 Ir at a mean 2.72 Å", "Voronoi_volume_A3": 14.3}, "guest_to_neighbours_A": {"Ir": [2.69, 2.69, 2.69, 2.7, 2.7, 2.7, 2.7, 2.7, 2.7, 2.74, 2.74, 2.74]}, "guest_Voronoi_volume_A3": 14.0, "largest_move_of_the_host_A": 0.02, "guest_Bader_charge_e": 1.21, "segregation_energy_eV": 0.18}}, {"form": "in place of Ir, 1.1 Å from the plane", "such_places_per_nm2": 15.62, "r²SCAN": {"site_without_the_guest": {"neighbours": "3 Ru at a mean 2.68 Å and 9 Ir at a mean 2.73 Å", "Voronoi_volume_A3": 14.1}, "guest_to_neighbours_A": {"Ru": [2.68, 2.68, 2.68], "Ir": [2.7, 2.7, 2.7, 2.7, 2.7, 2.7, 2.73, 2.73, 2.73]}, "guest_Voronoi_volume_A3": 14.0, "largest_move_of_the_host_A": 0.02, "guest_Bader_charge_e": 1.12, "segregation_energy_eV": 0.43}}], "lowest_form": {"segregation_energy_eV": {"r²SCAN": 0.18, "PBEsol": 0.16, "RPBE": 0.16}, "agreement": "The methods agree on the sign. In r²SCAN, PBEsol and RPBE the guest prefers the bulk. They span 0.02 eV, or 11% of the largest."}, "cohesion": {"method": "The cell is parted between its two materials by 13 Å of vacuum, with a dipole correction, and relaxed. The change in the work of separation is the guest's energy on the faces less that in its lowest form at the interface (Rice and Wang's measure), so a positive one strengthens it and a negative one embrittles it. This is ideal brittle parting, with no plasticity, and it matters only as far as the guest gathers there. r²SCAN relaxed 3 of the potential's forms on the faces. The two materials stay joined at the cell's second interface.", "lab_check": "This sort missed its lab check, of the sign of a guest's effect on adhesion. With the guest in the lowest form that counted on either face, r²SCAN (in some cases r²SCAN+rVV10) had the right sign in 12 of 13 cases where it lowers a measured adhesion, and in 6 of 11 where it raises one (3 of 11 before we found values on oxides' faces unsound, and stopped counting them). With the guest kept on the wire's face those were 9 of 13 and 9 of 11. Most of the measurements are loose, and a bare face can be far more reactive than a real one.", "doubts": ["Some of these results are doubtful; see the notes after them."], "with_the_guest_on_the_face_of_the_wire": {"form": "in place of Ir, 2.1 Å beneath the outermost plane of the face of Ir", "r²SCAN": {"site_without_the_guest": {"neighbours": "12 Ir at a mean 2.71 Å", "Voronoi_volume_A3": 14.0}, "guest_to_neighbours_A": {"Ir": [2.62, 2.62, 2.62, 2.69, 2.69, 2.69, 2.69, 2.7, 2.7, 2.75, 2.75, 2.75]}, "guest_Voronoi_volume_A3": 13.8, "largest_move_of_the_host_A": 0.03, "guest_Bader_charge_e": 1.28, "change_in_work_function_eV": -0.06, "segregation_energy_eV": -0.33}, "change_in_work_of_separation_eV_per_guest": {"r²SCAN": -0.5, "PBEsol": -0.45, "RPBE": -0.45}, "at_this_coverage": {"r²SCAN": {"J_m2": -0.1, "percent_of_the_clean_work": -1.9}}, "agreement": "The methods agree on the sign. In r²SCAN, PBEsol and RPBE it lowers the work of separation of the interface. They span 0.05 eV, or 10% of the largest."}, "with_the_guest_on_the_face_of_the_other_material": {"form": "added, 1.7 Å beyond the outermost plane of the face of Ru", "r²SCAN": {"guest_to_neighbours_A": {"Ru": [2.33, 2.34, 2.34]}, "largest_move_of_the_host_A": 0.15, "guest_Bader_charge_e": 0.5, "change_in_work_function_eV": -0.79, "segregation_energy_eV": 2.31}, "change_in_work_of_separation_eV_per_guest": {"r²SCAN": 2.13, "PBEsol": 2.23, "RPBE": 2.05}, "at_this_coverage": {"r²SCAN": {"J_m2": 0.44, "percent_of_the_clean_work": 8.1}}, "agreement": "The methods agree on the sign. In r²SCAN, PBEsol and RPBE it raises the work of this parting, which isn't the easiest. They span 0.18 eV, or 8% of the largest."}, "notes_on_the_results": {"doubts": ["The clean Ir parts more easily within itself, so this isn't where the joint would break, and its own atoms may also gain by staying on the other face."]}}, "structure": {"about": "The lowest form at the interface, relaxed in r²SCAN, in Å, from the guest outwards. The interface is normal to z.", "cell": [[8.156, 4.709, 0.0], [-8.156, 4.709, 0.0], [0.0, 0.0, 21.83]], "atoms": "Mo 0.00 0.00 0.00; Ir 0.00 -1.56 -2.19; Ir -1.35 0.78 -2.19; Ir 1.35 0.78 -2.19; Ir -2.70 0.00 0.01; Ir -1.35 -2.34 0.01; Ir -1.35 2.34 0.01; Ir 1.35 -2.34 0.01; Ir 1.35 2.34 0.01; Ir 2.70 0.00 0.01; Ir -1.35 -0.78 2.25; Ir 0.00 1.57 2.25; Ir 1.36 -0.78 2.25; Ir -2.72 -1.57 -2.20; Ir 2.72 -1.57 -2.21; Ir 0.00 3.14 -2.21; Ir 0.00 -3.14 2.26; Ir -2.72 1.57 2.26; Ir 2.72 1.57 2.26; Ir -1.36 -0.78 -4.42; Ir 1.36 -0.78 -4.42; Ir 0.00 1.57 -4.42; Ir -1.36 -3.92 -2.20; Ir -4.08 0.79 -2.20; Ir 1.36 -3.92 -2.20; Ir -2.72 3.14 -2.20; Ir 4.08 0.79 -2.21; Ir 2.72 3.14 -2.21; Ru 1.36 0.78 4.43; Ru 0.00 -1.57 4.43; Ru -1.36 0.78 4.43; Ir -4.08 2.35 0.01; Ir 0.00 -4.71 0.01; Ir -4.08 -2.35 0.01; Ir -2.72 -3.14 2.26; Ir -4.08 -0.79 2.26; Ir 4.08 -0.79 2.26; Ir -5.44 0.00 0.01; Ir 5.44 0.00 0.01; Ru 2.72 -1.57 4.44; Ru 0.00 3.14 4.44; Ru -2.72 -1.57 4.45; Ir 0.00 -3.15 -4.44; Ir -2.73 1.58 -4.44; Ir 2.73 1.58 -4.44; Ir -4.07 -0.78 -4.42; Ir -2.71 -3.14 -4.42; Ir 2.72 -3.14 -4.42; Ir -1.36 3.92 -4.42; Ir 4.08 -0.78 -4.42; Ru 2.71 3.14 4.43; Ru 4.07 0.78 4.43; Ru 1.36 -3.92 4.43; Ru -2.72 3.14 4.43; Ru -1.36 -3.92 4.43; Ru -4.08 0.78 4.43; Ir -5.43 1.57 2.26; Ir 0.00 0.00 -6.63; Ru 0.00 1.57 6.54; Ru 1.36 -0.79 6.54; Ru -1.36 -0.79 6.54; Ir -1.36 -2.35 -6.64; Ir -2.72 0.00 -6.64; Ir 1.36 -2.35 -6.64; Ir -1.36 2.36 -6.64; Ir 2.72 0.00 -6.64; Ir 1.36 2.35 -6.64; Ir -6.80 -0.78 2.26; Ir 6.80 -0.78 2.26; Ru 2.72 1.57 6.54; Ru 0.00 -3.14 6.54; Ru -2.72 1.57 6.54; Ru 4.08 -0.79 6.54; Ru -4.08 -0.79 6.54; Ir -4.07 -2.35 -6.64; Ir 4.08 -2.35 -6.64; Ir -6.79 -0.79 -4.42; Ir -5.44 0.00 -6.64; Ir 5.44 0.00 -6.64; Ru 5.44 1.57 6.54; Ru -5.44 1.57 6.54; Ru 1.36 0.78 8.66; Ru -1.36 0.78 8.66; Ru 0.00 -1.57 8.66; Ir -1.36 0.79 -8.89; Ir 0.00 -1.57 -8.89; Ir 1.36 0.79 -8.89; Ru 2.72 -1.57 8.66; Ru 0.00 3.14 8.66; Ru -2.72 -1.57 8.66; Ir -2.72 -1.57 -8.89; Ir 2.72 -1.57 -8.89; Ir 0.00 3.14 -8.89; Ru 6.80 -0.78 6.54; Ru -6.80 -0.78 6.54; Ru 4.08 0.78 8.66; Ru -4.08 0.78 8.66; Ir -4.08 0.79 -8.89; Ir -1.36 -3.92 -8.89; Ir 4.08 0.79 -8.89; Ru -5.44 -1.57 8.66; Ru 5.44 -1.57 8.66; Ir -8.15 0.00 -6.64; Ir -5.44 -1.57 -8.89; Ir 5.44 -1.57 -8.89; Ru -1.36 -0.78 10.77; Ru 0.00 1.57 10.77; Ru 1.36 -0.78 10.77; Ru 6.80 0.78 8.66; Ru -6.80 0.78 8.66; Ir -6.79 0.79 -8.89; Ru -2.72 1.57 10.77; Ru 0.00 -3.14 10.77; Ru 2.72 1.57 10.77; Ru -2.72 -3.14 10.77; Ru -4.08 -0.78 10.77; Ru 4.08 -0.78 10.77; Ru -5.44 1.57 10.77; Ru -6.79 -0.78 10.77; Ru 6.80 -0.78 10.77"}, "run_times": ["relaxations with the learned potential PET-MAD, which propose the guest's sites, 3 runs (108 to 120 atoms): 85 to 195 s each on 16 vCPUs (AMD EPYC, Intel Xeon).", "r²SCAN relaxation, 8 runs (108 to 120 atoms): 135 to 1,291 s each on 8 vCPUs (AMD EPYC, Intel Xeon).", "r²SCAN single point, with a search for lower electronic states, in the DFT code, 5 runs (108 to 120 atoms): 302 to 888 s each on 16 vCPUs (AMD EPYC, Intel Xeon).", "PBEsol stresses of the perfect crystal, for its lattice, in the DFT code (1 atoms): 5 s on 16 vCPUs (AMD EPYC).", "PBEsol single point, with a search for lower electronic states, in the DFT code, 2 runs (108 atoms): 196 to 197 s each on 8 vCPUs (AMD EPYC, Intel Xeon).", "RPBE stresses of the perfect crystal, for its lattice, in the DFT code (1 atoms): 5 s on 16 vCPUs (AMD EPYC).", "RPBE single point, with a search for lower electronic states, in the DFT code, 2 runs (108 atoms): 175 to 263 s each on 8 vCPUs (AMD EPYC).", "PBEsol single point, with a search for lower electronic states, in the DFT code, 4 runs (120 to 121 atoms): 409 to 798 s each on 16 vCPUs (AMD EPYC, Intel Xeon).", "RPBE single point, with a search for lower electronic states, in the DFT code, 2 runs (120 atoms): 294 to 327 s each on 16 vCPUs (AMD EPYC).", "r²SCAN relaxation (120 atoms): 16 s on one H200.", "r²SCAN relaxation, 4 runs (120 to 121 atoms): 368 to 517 s each on 16 vCPUs (AMD EPYC, Intel Xeon).", "r²SCAN single point, with a search for lower electronic states, in the DFT code (120 atoms): 90 s on one H200.", "r²SCAN single point, with a search for lower electronic states, in the DFT code, in which at least one calculation stopped for want of memory, 2 runs: 197 to 224 s each on 16 vCPUs (Intel Xeon).", "r²SCAN single point, with a search for lower electronic states, in the DFT code, 2 runs (120 to 121 atoms): 1,220 to 1,424 s each on 32 vCPUs (AMD EPYC, Intel Xeon).", "PBEsol single point, with a search for lower electronic states, in the DFT code (120 atoms): 49 s on one H100.", "RPBE single point, with a search for lower electronic states, in the DFT code, 3 runs (120 to 121 atoms): 32 to 33 s each on one H100."]}